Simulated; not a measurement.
{"formula": "Mn3Cu4Ge2", "space_group": "P-62m", "property": "Bader charges", "method": {"name": "r²SCAN, with Bader's analysis of the density", "program": "our DFT code", "known_error": "In our tests on over 100 crystals, our DFT code's and VASP's mean charges of an element differed by 0.01 e in the median, and by about 0.3 e at most, in perchlorates, where our DFT code's match a calculation with all the electrons."}, "notes": ["Sites are numbered by element in the order of the structure's list, and are given only where an element's atoms differ by 0.05 e or more.", "A Bader charge is not an oxidation state: in a salt it's usually smaller, and in an alloy it also counts how the atoms share the space.", "Our own script averages the atoms' charges, and gives any maximum of the density on a bond between two like atoms of a non-metal or metalloid to those atoms.", "Electrons between the atoms, as in an electride, count as an atom's unless the density has a maximum there.", "The remaining notes are on the crystal's structure and ground state.", "r²SCAN can give a metal moments that are too large, or that the real one lacks, and can choose the wrong order.", "r²SCAN's large moments on Mn made several metals' volumes over 5% too large in our tests."], "structure": {"cell": {"a": 6.979, "c": 2.834}, "sites": [["Mn", "3f", 0.3652, 0, 0], ["Cu", "1a", 0, 0, 0], ["Cu", "3g", 0.7071, 0, 0.5], ["Ge", "2d", "1/3", "2/3", 0.5]], "relaxed_in": "r²SCAN", "starting_structure": "a calculated one from the Alexandria database"}, "values": {"mean_charges_e": {"Mn": 0.65, "Cu": -0.2, "Ge": -0.57}, "charges_of_unlike_sites_e": {"Cu1": -0.27, "Cu2": -0.18}, "mean_basin_volumes_Å3": {"Mn": 11.6, "Cu": 12.9, "Ge": 16.5}}, "ground_state": {"method": "r²SCAN", "program": "our DFT code", "energy_above_hull_meV_per_atom": 56, "magnetic_order": "ferromagnetic"}, "run_times": {"this_property": ["Our DFT code, r²SCAN single point with Bader charges (9 atoms, 882 k-points, spin-polarised): 2.4 min on 4 vCPUs (Intel Xeon)."]}}